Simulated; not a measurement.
{"formula": "Sr3Te2O9", "space_group": "P6_3/mmc", "property": "refractive index and optical absorption", "method": {"name": "r²SCAN by independent particles, moved to HSE06's gap, without excitons, local fields, phonons or spin–orbit coupling", "program": "dft", "known_error": "In our tests on 54 crystals with direct gaps over 1.2 eV, it missed the refractive index measured below the gap by 3% on average, while Abbe numbers were about a quarter too high, and absorption near the edge was often only half the measured."}, "notes": ["If p, d or f levels of Te form a band edge, spin–orbit coupling mixes them, which can brighten a weak or forbidden transition, though not one that parity forbids.", "The remaining notes are on the crystal's structure and ground state.", "The gap in r²SCAN is typically 20 to 30% too narrow, by our tests."], "structure": {"cell": {"a": 5.661, "c": 13.97}, "sites": [["Sr", "2c", "1/3", "2/3", 0.25], ["Sr", "4f", "1/3", "2/3", 0.5551], ["Te", "4e", 0, 0, 0.1477], ["O", "6h", 0.8519, 0.7038, 0.25], ["O", "12k", 0.1698, 0.3396, 0.089]], "relaxed_in": "r²SCAN", "starting_structure": "a guess, made by putting other elements into another crystal's structure, and relaxing or resizing it with learned potentials"}, "values": {"refractive_index_at_long_wavelengths": 1.85, "electronic_permittivity": 3.43, "refractive_index_at_589_nm": 1.88, "refractive_index_at_589_nm_by_polarisation": {"across c": 1.89, "along c": 1.87}, "birefringence_at_long_wavelengths": 0.015, "birefringence_at_589_nm": 0.016, "abbe_number": 44, "onset_of_direct_absorption_at_1_per_μm_eV": 4.87, "onset_above_band_gap_eV": 0.57, "onset_of_direct_absorption_at_10_per_μm_eV": 5.6, "direct_absorption_at_589_nm_per_μm": 0, "efficiency_of_an_ideal_solar_cell_0.5_μm_thick_by_direct_absorption_percent": 0.0}, "ground_state": {"method": "r²SCAN", "program": "dft", "energy_above_hull_meV_per_atom": 62, "magnetic_order": "none"}, "notes_on_the_results": {"notes": ["Every transition is moved up by 1.08 eV, which makes the least direct gap 4.30 eV, as in HSE06. That is also its band gap.", "The transition across r²SCAN's least direct gap, at Γ, is forbidden or nearly so: its Kane energy 2|p|²/m is under 0.01 eV. The first transition at that point whose mean Kane energy is 1 eV or more lies 0.57 eV higher.", "Direct absorption that is under 1 per μm, but can still matter in a thick piece, begins at the least direct gap of 4.30 eV.", "The polarisations' onsets lie close together: their spread, from where one reaches 1 per μm to where all do, is 0.08 eV.", "Up to 11 eV, the mean ε₂, smoothed by 0.1 eV, has peaks of 2.3 at 6.3 eV, 0.97 at 7.4 eV and 6.0 at 10.1 eV.", "The onsets share the error of HSE06's gap. In our tests on crystals other than halides to which it gave 4 to 6 eV, HSE06 missed 14 measured band gaps by 0.4 eV on average, nearly always too narrow, and 28 edges of absorption by as much, either way."]}, "run_times": {"this_property": ["HSE06 single point with band energies (28 atoms, 32 k-points, bands at 2 k-points): 32 s on 16 vCPUs (AMD EPYC).", "r²SCAN single point with independent-particle optics (28 atoms, 50 k-points, 230 bands, k·p interpolation between the k-points): 1.8 min on 4 vCPUs (AMD EPYC).", "r²SCAN single point with independent-particle optics (28 atoms, 50 k-points, 1 k-point for the optics, 74 empty bands): 24 s on 4 vCPUs (AMD EPYC).", "Together these used 17 vCPU-minutes."]}}